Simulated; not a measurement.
{"formula": "Tl7SbH12", "space_group": "Pm", "property": "orbital make-up of the electronic states", "method": {"name": "r²SCAN, with Löwdin's projections of the states", "program": "our DFT code", "known_error": "In our tests on 61 crystals, our DFT code and VASP agreed within 0.05 eV on a centre and 1 point on a share nine times in ten, but another choice of orbitals often changes a share by 10 to 60% of itself, and typically moves a centre by 0.1 eV, or by 0.3 for an early metal's d and 0.7 for a metal's p."}, "notes": ["Our DFT code projects the states on free atoms' orbitals, made orthogonal by Löwdin's method, and our own script averages over energy, so counts and shares are approximate.", "A shell's centre is the mean energy of the middle 80% of its filled states, over all its element's atoms, and its marks are the means around their 10% and 90% points. Its count includes its share of the bonds, so a formally empty shell has one too.", "Energies are from the Fermi level, and states are counted down to −12 eV, or −17 for Tl 6s, Tl 6p, Sb 5s and Sb 5p. A shell may have gaps between its marks, so its centre is a mean and needn't be a level. Weight in a distant band can pull a mark far out, and the centre too.", "Densities of states are of both spins, and are converged to about 5%, except beside narrow peaks and in dips. Those at the Fermi level are averaged over about 0.1 eV, so beside a steep edge they take in its tail.", "The rest of the states lies in shells that aren't named, such as most elements' outer s, or in no orbital, as between the atoms.", "These states are calculated without spin–orbit coupling, which would split Sb 5p and Tl 6p."], "structure": {"cell": {"a": 7.962, "b": 4.322, "c": 13.309, "beta": 97.7}, "sites": [["Tl", "1a", 0, 0, 0], ["Tl", "1a", 0.1244, 0, 0.7463], ["Tl", "1a", 0.3836, 0, 0.1025], ["Tl", "1a", 0.5789, 0, 0.8655], ["Tl", "1b", 0.4094, 0.5, 0.6896], ["Tl", "1b", 0.6912, 0.5, 0.0571], ["Tl", "1b", 0.8463, 0.5, 0.7935], ["Sb", "1b", 0.2892, 0.5, 0.921], ["H", "1a", 0.2585, 0, 0.4706], ["H", "1a", 0.2801, 0, 0.4179], ["H", "1a", 0.6835, 0, 0.5107], ["H", "1a", 0.6897, 0, 0.5669], ["H", "1a", 0.7995, 0, 0.2826], ["H", "1a", 0.8721, 0, 0.324], ["H", "1b", 0.1154, 0.5, 0.2423], ["H", "1b", 0.1395, 0.5, 0.2982], ["H", "1b", 0.5379, 0.5, 0.3292], ["H", "1b", 0.5392, 0.5, 0.3852], ["H", "1b", 0.9462, 0.5, 0.464], ["H", "1b", 0.9892, 0.5, 0.5172]], "relaxed_in": "r²SCAN", "starting_structure": "a calculated one from the Alexandria database"}, "values": {"filled_shells": {"Tl 6s": {"electrons_per_atom": 1.6, "centre_eV": -5.83, "lower_mark_eV": -8.4, "upper_mark_eV": -2.9}, "Tl 6p": {"electrons_per_atom": 1.4, "centre_eV": -3.08, "lower_mark_eV": null, "upper_mark_eV": -0.3}, "Sb 5s": {"electrons_per_atom": 1.6, "centre_eV": -8.65, "lower_mark_eV": -11.0, "upper_mark_eV": -5.6}, "Sb 5p": {"electrons_per_atom": 3.3, "centre_eV": -2.22, "lower_mark_eV": -7.0, "upper_mark_eV": -0.8}, "H 1s": {"electrons_per_atom": 1.0, "centre_eV": -7.13, "lower_mark_eV": -7.7, "upper_mark_eV": -6.8}}, "states_at_the_fermi_level_per_eV_per_atom": 0.18, "mean_states_per_eV_per_atom_in_ranges_from_the_fermi_level": {"−1.5 to 0 eV": 0.2, "−0.3 to 0 eV": 0.18, "0 to 0.3 eV": 0.12, "0 to 1.5 eV": 0.2}, "shares_at_the_fermi_level_percent": {"Tl 6p": 79, "Tl 6s": 11, "Sb 5p": 6, "Sb 5s": 1, "H 1s": 1, "the rest": 2}, "states_at_the_fermi_level_per_eV_per_atom_of_its_element": {"Tl 6s": 0.055, "Tl 6p": 0.4, "Sb 5s": 0.043, "Sb 5p": 0.22, "H 1s": 0.002}}, "ground_state": {"method": "r²SCAN", "program": "our DFT code", "energy_above_hull_meV_per_atom": 59, "magnetic_order": "none"}, "notes_on_the_results": {"notes": ["Part of Tl 6p lies far down, among the s bands, which pull its lower mark down to −8.7 eV, so that isn't given as a value.", "Within 1.5 eV of the Fermi level the density of states, per eV and atom and averaged over about 0.1 eV, is highest (0.28) at the lower end of that range. Within 1.5 eV of the Fermi level it is lowest (0.097) at +0.25 eV.", "The remaining notes are on the crystal's structure and ground state.", "The crystal's relaxation began in space group P1 with 20 atoms in the primitive cell, and ended within 0.03 Å of the higher symmetry of space group Pm."]}, "run_times": {"this_property": ["Our DFT code, r²SCAN single point with density of states (20 atoms, 120 k-points, 675-point k-mesh for the density of states): 1.9 min on 16 vCPUs (AMD EPYC)."]}}